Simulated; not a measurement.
{"formula": "Na4Dy3PuS8", "space_group": "R-3m", "property": "magnetic ground state among collinear orders", "method": {"name": "r²SCAN", "program": "our DFT code", "known_error": "On compounds of Ce, Yb and the actinides in our tests, it told rightly whether a magnet has a net moment or is an antiferromagnet in 29 of 41, and gave moments to 30 of 43 that have no magnetic order."}, "notes": ["The moments are spins alone, and a site's is that within a sphere whose radius is about 0.4 of its atom's shortest bond.", "The values with spin–orbit coupling rest on a further run, with no atom moved and the spins started along c. All the others leave it out. That run, and the one without it on the same k-points, are VASP's in r²SCAN, since our DFT code can't add it with our PAW files that hold 4f electrons in the core. VASP's hold them there too. A small change in an actinide's spin doesn't show that the coupling matters little.", "Dy is calculated as trivalent, with its 4f electrons held in the core, so their moment and levels are left out. Its PAW file is pslibrary's, regenerated with an added f projector that was set by agreement with VASP.", "A partly filled 5f shell has several states in r²SCAN, and a calculation can end in one that is up to 0.1 eV per atom above the lowest, with another gap and another ranking of the magnetic orders.", "The moments on plutonium are the spins alone, without the orbital moment, which opposes the spin and is usually as large or larger. The real moments on plutonium, and their order, may be quite different, or they may vanish. With five 5f electrons plutonium's real moment is about 1 μB at most, and with six it is zero, so a larger spin here doesn't mean a larger real moment.", "r²SCAN puts the filled 5f levels of plutonium too high and the empty ones too low, so the real gap may be much wider than r²SCAN's.", "With spin–orbit coupling a gap in r²SCAN is usually too narrow, so it needn't be nearer the real one than the gap without.", "The ground state's values with spin–orbit coupling are our DFT code's without it, plus the changes that VASP finds in r²SCAN, since our DFT code can't add it with our PAW files that hold 4f electrons in the core."], "caution": "Some of these results are doubtful; see the notes after them.", "values": {"magnetic_order_without_4f_moments": "ferromagnetic", "kind_of_order_is_decided_in_this_method": false, "net_moment_without_4f_moments_μB_per_formula_unit": 5.0, "magnetisation_without_4f_moments_T": 0.16, "site_moments_without_4f_moments_μB": {"Pu": 4.71}, "with_spin_orbit": {"sizes_of_spin_moments_without_4f_moments_μB": {"Pu": 4.54}, "net_spin_moment_without_4f_moments_μB_per_formula_unit": 4.85}, "without_it_on_the_same_k_points": {"sizes_of_spin_moments_without_4f_moments_μB": {"Pu": 4.69}, "net_spin_moment_without_4f_moments_μB_per_formula_unit": 5.0}, "list_of_orders_from_another_structure_or_filling": [{"order": "parallel spins", "energy_meV_per_magnetic_atom": 0}, {"order": "spins opposed in none of the Pu–Pu pairs at 8.00 Å and all at 8.06 Å", "energy_meV_per_magnetic_atom": 0.1}, {"order": "spins opposed in 2/3 of the Pu–Pu pairs at 8.00 Å and 1/3 at 8.06 Å", "energy_meV_per_magnetic_atom": 1.1}, {"order": "spins opposed in 2/3 of the Pu–Pu pairs at 8.00 Å and 2/3 at 8.06 Å", "energy_meV_per_magnetic_atom": 2.6}]}, "structure": {"cell": {"a": 7.999, "c": 19.827}, "sites": [["Na", "3a", 0, 0, 0], ["Na", "9e", 0.5, 0, 0], ["Dy", "9d", 0.5, 0, 0.5], ["Pu", "3b", 0, 0, 0.5], ["S", "6c", 0, 0, 0.2427], ["S", "18h", 0.164, 0.836, 0.0903]], "relaxed_in": "r²SCAN", "starting_structure": "a calculated one from the Alexandria database"}, "ground_state": {"method": "r²SCAN", "program": "our DFT code", "energy_above_hull_meV_per_atom": 1}, "notes_on_the_results": {"notes": ["By their coarse meshes of k-points, the list's energies can be several meV off.", "The runs in the list of orders had another structure, spin state or filling of the orbitals than the ground state, so their energies don't measure the coupling of its spins.", "The magnetic order is undecided, since the lowest states are too close to rank with confidence. One of them has opposed spins and no net moment, and the values are for another.", "This is the lowest state found from ten collinear starts. The list's distances and energies, per Pu, are from rougher runs with fewer k-points, on one structure close to the final one. With the two compared states relaxed and with the full k-points, the best other state lies within 0.1 meV per Pu of it. In the rougher runs, an opposed order at +2.6 meV per Pu has a gap in r²SCAN that is 0.07 eV wider than parallel spins'.", "Parallel spins gain 244 meV per Pu on leaving the crystal's symmetry, under which the electrons share a degenerate level's orbitals equally. That comes from filling some of those orbitals rather than others, together with the distortion, and mostly from the filling if the atoms hardly move.", "Spin–orbit coupling, which the search of orders leaves out, splits an f shell's levels by itself, so the real crystal may gain nothing by distorting.", "The ground state's band edges weren't searched for again with spin–orbit coupling, so its gap with that may be too wide."]}}